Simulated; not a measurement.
{"formula": "Ba2MgAs2", "space_group": "Cmc2_1", "property": "relaxed structure and formation energy", "method": {"name": "r²SCAN+rVV10", "program": "dft", "known_error": "On compounds with a large volume per atom in our tests, it missed measured formation enthalpies by 0.06 eV per atom and volumes by 1.7% on average. Its competing phases and elements may have used one too. Put on one zero, their energies agreed within 0.13 meV per atom in nine of ten, but about one magnetic run in fifty ended in another state."}, "notes": ["A learned potential took the relaxation's first steps, and DFT finished it. No distortion of lower symmetry was looked for, except any that an order of spins or orbitals brings, so the crystal may be unstable against one.", "The hull is built from a list of measured and predicted phases of these elements, in the same method. Most of those were relaxed by a learned potential and then loosely by DFT, which in a few left the potential's cell as it was.", "A label such as Ba1 counts that element's sites, in the structure's order.", "The formation energy is relative to bcc Ba, hcp Mg and grey As.", "The gap in r²SCAN+rVV10 is typically 20 to 30% too narrow, by our tests."], "structure": {"cell": {"a": 4.58, "b": 17.3, "c": 8.138}, "sites": [["Ba", "4a", 0, 0.0422, 0], ["Ba", "4a", 0, 0.2037, 0.3275], ["Mg", "4a", 0, 0.4072, 0.1411], ["As", "4a", 0, 0.168, 0.7135], ["As", "4a", 0, 0.4437, 0.8031]], "relaxed_in": "r²SCAN+rVV10", "before_relaxation": {"source": "a calculated one from the Open Quantum Materials Database", "space_group": "Cmc2_1", "cell": {"a": 4.613, "b": 17.496, "c": 8.247}, "sites": [["Ba", "4a", 0, 0.041, 0], ["Ba", "4a", 0, 0.2045, 0.3349], ["Mg", "4a", 0, 0.4072, 0.1442], ["As", "4a", 0, 0.1679, 0.718], ["As", "4a", 0, 0.4426, 0.8043]]}}, "values": {"formation_energy_eV_per_atom": -1.273, "energy_above_hull_meV_per_atom": 0, "cohesive_energy_eV_per_atom": 3.75, "band_gap_eV": 1.17, "gap_is_direct": false, "least_direct_gap_eV": 1.31, "density_g_per_cm3": 4.62, "volume_Å3_per_atom": 32.25, "magnetic_order": "none", "dimensions_of_bonding": 3, "is_polar": true, "nearest_neighbours_Å": {"Mg–As": 2.7, "Ba–As": 3.19}, "neighbours": {"Ba1": "5 As (1 at 3.19, 2 at 3.27 and 2 at 3.37 Å) [distorted BaAs₅ square pyramid; 1 more As at 4.03 Å]", "Ba2": "5 As (1 at 3.20, 2 at 3.32 and 2 at 3.43 Å) [distorted BaAs₅ square pyramid]", "Mg": "4 As (2 at 2.70, 1 at 2.82 and 1 at 2.90 Å) [MgAs₄ tetrahedron, angles 104 to 116°]", "As1": "2 Mg at 2.70 Å (116° apart) and 4 Ba (1 at 3.19, 1 at 3.20 and 2 at 3.32 Å)", "As2": "2 Mg at 2.82 and 2.90 Å (130° apart) and 6 Ba (2 at 3.27, 2 at 3.37 and 2 at 3.43 Å)"}, "shortest_distances_of_other_pairs_Å": {"Ba–Mg": 3.47, "Ba–Ba": 3.86}, "lowest_mixture_of_other_formulas": [{"formula": "Ba3As2", "space_group": "I-42d", "share_of_atoms": 0.5, "formation_energy_eV_per_atom": -1.353, "structure_is_by_analogy": true}, {"formula": "BaMg2As2", "space_group": "P-3m1", "share_of_atoms": 0.5, "formation_energy_eV_per_atom": -1.154, "structure_is_from": "the Materials Project"}], "energy_above_that_mixture_meV_per_atom": -19}, "notes_on_the_results": {"notes": ["Through its 5 As, Ba1 shares edges with 6 Ba and 4 Mg, and corners with 11 Ba (Ba–As–Ba 105 to 148°) and 2 Mg. Through its 5 As, Ba2 shares edges with 4 Ba and 3 Mg, and corners with 11 Ba (Ba–As–Ba 98 to 148°) and 4 Mg. Through its 4 As, Mg shares edges with 7 Ba, and corners with 6 Ba and 4 Mg (Mg–As–Mg 116 to 130°).", "Another structure of this formula, one built by analogy with a form of Ba₂ZnAs₂, in space group Ibam, lies 2 meV per atom below the crystal, which counts as a tie, and its volume is about 2% smaller.", "No moments survive from a start with parallel spins.", "The band gap is indirect, from Γ to the zone-boundary point k = (0, 1, 0). The least direct gap lies at Γ. Here k is in the reciprocal axes of the conventional cell."]}, "run_times": {"relaxation_and_ground_state": ["The learned potential PET-MAD, first guess at the structure, which DFT may not use (10 atoms): 14 s on 4 vCPUs (AMD EPYC).", "r²SCAN+rVV10 single point, 2 runs (10 atoms): 24 s (36 k-points, spin-polarised) and 24 s (144 k-points) on 4 vCPUs (AMD EPYC).", "r²SCAN+rVV10 relaxation (10 atoms, 36 k-points, 5 steps): 22 s on 4 vCPUs (AMD EPYC).", "r²SCAN+rVV10 single point with band energies (10 atoms, 36 k-points, bands at 62 k-points): 13 s on 16 vCPUs (AMD EPYC).", "r²SCAN+rVV10 single point with band energies (10 atoms, 36 k-points, bands at 17 k-points): 18 s on 4 vCPUs (AMD EPYC).", "Together these used 10 vCPU-minutes."]}}